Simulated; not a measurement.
{"formula": "Ba(PF6)F", "space_group": "P-1", "property": "point defect", "of": {"defect": "F vacancy", "site": ["F", "2i", 0.2837, 0.5905, 0.5946]}, "method": {"name": "HSE06 supercell at one k-point, with the atoms held where r²SCAN left them after a search in PBEsol, and corrected for its size", "program": "VASP 6.6.1, with our DFT code for the band gap and the permittivities, and pydefect 0.10.1 for the correction", "known_error": "Seven anion vacancies' levels were 0.5 eV from measured ones on average."}, "notes": ["The remaining notes are on the crystal's structure and ground state.", "The gap of a halide in r²SCAN is typically 25 to 35% too narrow, by our tests."], "caution": "Some of these results are doubtful; see the notes after them.", "structure": {"cell": {"a": 4.705, "b": 7.306, "c": 7.516, "alpha": 106.23, "beta": 102.12, "gamma": 90.3}, "sites": [["Ba", "2i", 0.1691, 0.3317, 0.2772], ["P", "2i", 0.3576, 0.1907, 0.7951], ["F", "2i", 0.1096, 0.0691, 0.8459], ["F", "2i", 0.1492, 0.1808, 0.5941], ["F", "2i", 0.2149, 0.386, 0.8942], ["F", "2i", 0.2837, 0.5905, 0.5946], ["F", "2i", 0.3951, 0.6865, 0.2478], ["F", "2i", 0.4367, 0.7954, 0.9973], ["F", "2i", 0.5048, 0.0045, 0.2964]], "relaxed_in": "r²SCAN", "starting_structure": "a guess, made by putting other elements into another crystal's structure, and relaxing or resizing it with learned potentials"}, "values": {"host_band_gap_eV": 8.68, "stable_charges": [1, -1], "transition_levels": [{"charges": "+1/-1", "above_valence_band_eV": 5.34, "below_conduction_band_eV": 3.34}]}, "ground_state": {"method": "r²SCAN", "program": "our DFT code", "energy_above_hull_meV_per_atom": 0, "magnetic_order": "none"}, "notes_on_the_results": {"notes": ["Charges from +1 to −1 were calculated, in a supercell of 90 atoms whose images lie 10.7 Å apart. There, at one mean-value k-point, away from Γ, VASP relaxed nine defect structures with PBEsol, and then, with r²SCAN, the best at each charge that the defect held. A relaxation stops, often at its first step in the second functional, once it is predicted to gain under 4 meV more in the first or 8 meV in the second, and that gain is counted. One that runs out of steps may have up to 50 meV left. The size correction (after Kumagai and Oba) uses a static permittivity of 6.5 to 7.9 by axis. Of three sites it is on the one that is lowest at a charge of +1, by 1.34 and 1.40 eV in PBEsol. Its other charges were started only there, and on another site its levels may differ. Of the seven sites that F has, only three were calculated.", "VASP then ran HSE06 on three of the defect's structures and on the perfect cell, with the atoms held. Those are the states that were stable in r²SCAN or might become so, and the hybrid hasn't tested any other charge. The valence-band top is the perfect cell's highest level, moved by r²SCAN's step from its k-point to the true top, and the gap of 8.7 eV is HSE06's by our DFT code.", "As the Fermi level rises through the gap, the defect's charge goes from +1 to −1. (+1/−1) lies 5.34 eV above the valence-band top and 3.34 eV below the conduction-band bottom. It takes more than one electron at once (negative U), and there the charge 0 lies 0.44 eV higher.", "Counting from the valence-band top, the study from r²SCAN's energies, in the same gap, has (+1/−1) at 5.21 eV.", "At a charge of +1, its 3 nearest Ba (at first 2.52 to 2.55 Å away) move about 0.2 Å outwards, and its 8 nearest F (at first 2.85 to 3.05 Å away) move by 0.1 to 0.3 Å inwards. At a charge of −1, one F atom nearby moves 2.9 Å, into the empty site (so that the vacancy is then on that atom's site), and then has 3 Ba at 2.53 to 2.60 Å and 7 F at 2.84 to 3.08 Å.", "At a charge of −1 the vacancy has moved from the site that is named to a neighbouring one, which may be of another kind. Only the nearest neighbours are listed, so longer bonds may be left out.", "HSE06 often makes so wide a gap too narrow, by a few tenths of an eV or, in the widest, by over 2 eV, so levels may lie further from one edge or both than is given, and one just inside the true gap may be missed."]}, "run_times": {"this_property": ["Our DFT code, r²SCAN single point (18 atoms, 45 k-points): 16 s on 4 vCPUs (Intel Xeon).", "Our DFT code, HSE06 single point (18 atoms, 24 k-points): 69 s on 16 vCPUs (Intel Xeon).", "Our DFT code, r²SCAN single point with band energies (18 atoms, 96 k-points, bands at 4 k-points): 17 s on 16 vCPUs (Intel Xeon).", "Our DFT code, r²SCAN DFPT Γ-point phonons, permittivity and Born charges with their ground state (18 atoms, 45 k-points, further k-points of its own for the field's response): 32 s on 16 vCPUs (AMD EPYC).", "pydefect, finite-size charge corrections, 10 runs: 2 to 4 s each on 4 vCPUs, summing to 25 s.", "Its runs, timed or not, include those on the perfect crystal, and the semilocal search for the defect's structures."]}}